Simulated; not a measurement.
{"formula": "Mg5Se4S", "space_group": "Immm", "property": "infrared spectrum", "method": {"name": "r²SCAN, from the harmonic vibrations at Γ and the Born charges", "program": "dft", "known_error": "In our tests of r²SCAN on 200 measured infrared and Raman lines of 41 crystals, half of the frequencies were within 1.6% and nine in ten within 7%, soft ones worst, but no intensity was compared with a measurement."}, "notes": ["By symmetry, the optical modes are 4Ag + 4B2g + 4B3g, seen in Raman spectra alone; and 5B1u + 5B2u + 5B3u, seen in infrared spectra alone.", "The lines are at their harmonic, transverse frequencies. Stability away from Γ wasn't calculated. Intensities are areas, averaged over directions and for a mole of the formula as it's written. A relative one has the largest as 100, and is null where symmetry forbids the line. Brackets give the direction of the field that is absorbed. Only the main shares of the kinetic energy are given. A line with no motion named may still stretch bonds.", "The remaining notes are on the crystal's structure and ground state.", "The gap in r²SCAN is typically 20 to 30% too narrow, by our tests."], "values": {"infrared_active_lines": 15, "strongest_line_cm-1": 205, "its_intensity_km_per_mol": 1034, "total_intensity_km_per_mol": 4861, "highest_polar_longitudinal_frequency_cm-1": 348, "lines": [{"frequency_cm-1": 95, "symmetry": "B2g", "relative_intensity": null, "raman_active": true, "kinetic_energy": "Se 86%"}, {"frequency_cm-1": 97, "symmetry": "B3u (∥ a)", "relative_intensity": 0, "raman_active": false, "kinetic_energy": "Se 88%"}, {"frequency_cm-1": 101, "symmetry": "B3g", "relative_intensity": null, "raman_active": true, "kinetic_energy": "Se 78%, Mg 22%"}, {"frequency_cm-1": 102, "symmetry": "B2g", "relative_intensity": null, "raman_active": true, "kinetic_energy": "Se 86%"}, {"frequency_cm-1": 106, "symmetry": "B2u (∥ b)", "relative_intensity": 1, "raman_active": false, "kinetic_energy": "Se 55%, Mg 39%"}, {"frequency_cm-1": 126, "symmetry": "B3u (∥ a)", "relative_intensity": 6, "raman_active": false, "kinetic_energy": "Mg 54%, S 32%"}, {"frequency_cm-1": 127, "symmetry": "B2u (∥ b)", "relative_intensity": 29, "raman_active": false, "kinetic_energy": "Mg 79%, Se 21%", "motion": "stretches Mg–S"}, {"frequency_cm-1": 132, "symmetry": "B3g", "relative_intensity": null, "raman_active": true, "kinetic_energy": "Se 68%, Mg 32%"}, {"frequency_cm-1": 133, "symmetry": "Ag", "relative_intensity": null, "raman_active": true, "kinetic_energy": "Se 82%, Mg 18%"}, {"frequency_cm-1": 138, "symmetry": "B1u (∥ c)", "relative_intensity": 2, "raman_active": false, "kinetic_energy": "Se 81%, Mg 18%"}, {"frequency_cm-1": 154, "symmetry": "Ag", "relative_intensity": null, "raman_active": true, "kinetic_energy": "Se 91%"}, {"frequency_cm-1": 169, "symmetry": "B2g", "relative_intensity": null, "raman_active": true, "kinetic_energy": "Mg 94%"}, {"frequency_cm-1": 169, "symmetry": "B1u (∥ c)", "relative_intensity": 48, "raman_active": false, "kinetic_energy": "Mg 57%, Se 32%"}, {"frequency_cm-1": 183, "symmetry": "B3u (∥ a)", "relative_intensity": 69, "raman_active": false, "kinetic_energy": "Mg 86%", "motion": "stretches Mg–Se"}, {"frequency_cm-1": 192, "symmetry": "B2g", "relative_intensity": null, "raman_active": true, "kinetic_energy": "Mg 78%, Se 22%", "motion": "stretches Mg–Se"}, {"frequency_cm-1": 198, "symmetry": "B2u (∥ b)", "relative_intensity": 61, "raman_active": false, "kinetic_energy": "S 73%, Mg 27%", "motion": "stretches Mg–S"}, {"frequency_cm-1": 205, "symmetry": "B2u (∥ b)", "relative_intensity": 62, "raman_active": false, "kinetic_energy": "Mg 71%, Se 25%", "motion": "stretches Mg–Se"}, {"frequency_cm-1": 205, "symmetry": "B1u (∥ c)", "relative_intensity": 100, "raman_active": false, "kinetic_energy": "Mg 68%, S 26%", "motion": "stretches Mg–Se"}, {"frequency_cm-1": 206, "symmetry": "B3u (∥ a)", "relative_intensity": 53, "raman_active": false, "kinetic_energy": "S 57%, Mg 41%", "motion": "stretches Mg–S"}, {"frequency_cm-1": 214, "symmetry": "B3g", "relative_intensity": null, "raman_active": true, "kinetic_energy": "Mg 78%, Se 22%", "motion": "stretches Mg–Se"}, {"frequency_cm-1": 216, "symmetry": "B3u (∥ a)", "relative_intensity": 27, "raman_active": false, "kinetic_energy": "Mg 86%", "motion": "stretches Mg–Se"}, {"frequency_cm-1": 222, "symmetry": "Ag", "relative_intensity": null, "raman_active": true, "kinetic_energy": "Mg 82%, Se 18%", "motion": "stretches Mg–Se"}, {"frequency_cm-1": 227, "symmetry": "B2u (∥ b)", "relative_intensity": 4, "raman_active": false, "kinetic_energy": "Mg 59%, Se 31%", "motion": "stretches Mg–Se"}, {"frequency_cm-1": 229, "symmetry": "B3g", "relative_intensity": null, "raman_active": true, "kinetic_energy": "Mg 68%, Se 32%", "motion": "stretches Mg–Se"}, {"frequency_cm-1": 242, "symmetry": "B1u (∥ c)", "relative_intensity": 2, "raman_active": false, "kinetic_energy": "Mg 55%, S 36%"}, {"frequency_cm-1": 294, "symmetry": "Ag", "relative_intensity": null, "raman_active": true, "kinetic_energy": "Mg 92%", "motion": "stretches Mg–Se"}, {"frequency_cm-1": 319, "symmetry": "B1u (∥ c)", "relative_intensity": 6, "raman_active": false, "kinetic_energy": "Mg 75%, S 19%", "motion": "stretches Mg–Se"}]}, "structure": {"cell": {"a": 3.83, "b": 5.422, "c": 19.167}, "sites": [["Mg", "2a", 0, 0, 0], ["Mg", "4i", 0, 0, 0.2016], ["Mg", "4i", 0, 0, 0.4055], ["Se", "4j", 0.5, 0, 0.0991], ["Se", "4j", 0.5, 0, 0.302], ["S", "2d", 0.5, 0, 0.5]], "relaxed_in": "r²SCAN", "starting_structure": "a calculated one from the Alexandria database"}, "ground_state": {"method": "r²SCAN", "program": "dft", "energy_above_hull_meV_per_atom": 17, "magnetic_order": "none"}, "notes_on_the_results": {"notes": ["The Born charges, as means over directions and each element's atoms, are 2.39 for Mg, −2.36 for Se and −2.54 for S."]}, "run_times": {"this_property": ["r²SCAN DFPT Γ-point phonons, permittivity and Born charges with their ground state (10 atoms, 80 k-points, further k-points of its own for the field's response): 34 s on 16 vCPUs (AMD EPYC)."]}}